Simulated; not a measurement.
{"formula": "CaFeO2Cl", "space_group": "C2/m", "property": "surface energy and band edges", "of": {"face": "(0 0 1)", "termination": "Cl, with Ca at 0.69 Å beneath it as cut"}, "method": {"name": "r²SCAN+U (U = 2.5 eV on Fe) on a slab, with HSE06 for the band edges that are marked so", "program": "dft", "known_error": "Magnets with a gap are untested, and on ten faces of other crystals ionisation energies were on average 0.8 eV too low in r²SCAN and 0.4 eV off in HSE06, and up to 1.7 and 1.1 too low. No slab in those tests had a U."}, "notes": ["The slab was started in the crystal's magnetic order, and no other was tried at the face.", "The moments are sizes, for each element's outermost atoms, however deep those lie. Each is within a sphere whose radius is about 0.4 of its atom's shortest bond, so a change in that bond at the face changes the value by that alone.", "The cut breaks 10.4 Ca–Cl (2.82 Å) bonds per nm², for the two new faces together.", "With a U, the d or f electrons at a face may have several states, and no other was sought.", "The slab is bare and stoichiometric. A learned potential (PET-OMat) chose its cut and starting positions, from which r²SCAN+U relaxed it, with its middle held. A reconstruction may have been missed.", "The remaining notes are on the crystal's structure and ground state.", "In our tests on oxides, the gap in r²SCAN with a U missed measured ones by 0.5 eV on average, and was about as often too wide as too narrow.", "r²SCAN+U can choose the wrong magnetic order, or give one to a crystal that really has none."], "structure": {"cell": {"a": 10.04, "b": 3.821, "c": 8.719, "beta": 103.37}, "sites": [["Ca", "4i", 0.1091, 0, 0.2932], ["Fe", "4i", 0.3632, 0, 1.0006], ["O", "4i", 0.1827, 0, 0.0536], ["O", "4i", 0.4754, 0, 0.8369], ["Cl", "4i", 0.1642, 0, 0.6256]], "relaxed_in": "r²SCAN+U (U = 2.5 eV on Fe)", "starting_structure": "a measured one from the Crystallography Open Database", "slab": {"atoms": 60, "thickness_A": 25.4, "surface_cell": {"a": 5.38, "b": 7.61, "gamma": 69.7}}}, "values": {"surface_energy_J_per_m2": 0.36, "ionisation_energy_eV": 6.24, "electron_affinity_eV": 3.52, "ionisation_energy_hse06_eV": 6.92, "electron_affinity_hse06_eV": 3.2, "gap_at_face_eV": 2.72, "tensile_surface_stress_averaged_over_directions_N_per_m": 0.8, "outer_atoms_move_out_from_slab_middle_A": {"Cl": 0.11}, "moment_within_spheres_of_topmost_atoms_μB": {"Fe": 3.81}, "their_moment_within_spheres_in_the_crystal_μB": {"Fe": 3.81}}, "ground_state": {"method": "r²SCAN+U", "program": "dft", "energy_above_hull_meV_per_atom": 0, "magnetic_order": "antiferromagnetic"}, "run_times": {"this_property": ["The learned potential PET-OMat, first guess at the structure, which DFT may not use (20 atoms): 12 s on 4 vCPUs (AMD EPYC).", "The learned potential PET-OMat, screening and relaxations of candidate slabs, 4 runs: from 49 s (at most 96 atoms, 1 face) to 5.0 min (at most 96 atoms, 12 faces) on 16 vCPUs, summing to 8.2 min.", "r²SCAN+U relaxation in a fixed cell, 6 runs (spin-polarised, cell with vacuum): from 35 s (60 atoms, 9 k-points, 2 steps) to 5.1 min (100 atoms, 6 k-points, 6 steps) on 16 vCPUs (Intel Xeon), summing to 15 min.", "r²SCAN+U single point, 12 runs (spin-polarised): from 15 s (20 atoms, 42 k-points) to 2.7 min (100 atoms, 9 k-points, cell with vacuum) on 16 vCPUs (Intel Xeon), summing to 11 min.", "r²SCAN+U single point with band energies, 4 runs (spin-polarised): from 15 s (20 atoms, 24 k-points, bands at 1 k-point) to 5.7 min (100 atoms, 9 k-points, bands at 17 k-points, cell with vacuum) on 16 vCPUs (Intel Xeon), summing to 14 min.", "HSE06 single point with band energies (20 atoms, 24 k-points, bands at 1 k-point, spin-polarised): 55 s on 16 vCPUs (Intel Xeon).", "HSE06 single point, 3 runs (spin-polarised, cell with vacuum): from 2.6 min (40 atoms, 6 k-points) to 4.5 min (60 atoms, 4 k-points) on 16 vCPUs (Intel Xeon), summing to 10 min.", "Together these used 16 vCPU-hours.", "These runs were for 3 cuts of its faces together."]}}